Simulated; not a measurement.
{"subject": "a clean grain boundary", "material": "Ru (hcp)", "boundary": "(42-61) twin boundary", "method": "Plane-wave PAW DFT in our DFT code, at 0 K, without vibrations or spin–orbit coupling. The cell is a periodic bicrystal of 108 atoms, with two equivalent boundaries about 12 Å apart. r²SCAN relaxed its atoms (to 0.01 eV/Å, from a shaken start in place of the program's test for saddles) and its third vector, with the other two held at r²SCAN's bulk lattice. The boundary's energy is the bicrystal's excess over the perfect crystal, on the same k-points in the plane. The work of separation is the energy to part one boundary into two faces in the same repeat, so it has no plastic work and no larger reconstruction. The faces are as the cut leaves them, and may keep part of the boundary. r²SCAN relaxed the faces on a coarser mesh, and their energy is on the bicrystal's. The values in PBEsol and RPBE are single points on r²SCAN's structures, scaled evenly to each method's own bulk volume. The bicrystal's mesh has 54 k-points, a Gaussian smearing of 0.15 eV is extrapolated to none, and the smooth cutoff's middle is 450 eV in r²SCAN, 450 eV in PBEsol and 450 eV in RPBE. The search for lower electronic states was on for these energies.", "search": "Potentials only proposed the structures. 742 trials, many with annealing, varied the grains' slide and the boundary's number of atoms, in repeats of up to 2 coincidence cells. Most ran on the learned potential NEP89, and the learned potential PET-MAD ranked the best. The first two searches, which were independent, ended on the same energy. r²SCAN relaxed 5 candidates, and this is the lowest that ended soundly, or the simplest within 0.003 J/m² plus 0.7% of it. The cut is the weakest that the potential found among 110 flat and wavy ones, with the two weakest compared in r²SCAN.", "lab_check": "This sort missed its lab check, of clean boundaries in metals. The median of three of our higher-energy boundaries stood for a polycrystal. The energies were measured hot, and ours are at 0 K. Works of separation are unchecked.", "our_tests": "These are of samples from all our crystals. Of 62 boundaries searched again, about three times as long and from other seeds, 4 fell by 3 to 5% in energy and no other by over 1%. In 30, grains 1.7 times as thick changed the energy by 1.3% on average (at most 6.5%), and the excess volume by 0.03 Å (10% of its mean). Relaxing 13 again, with no symmetry and the program's own tolerances and test for saddles, left 12 within 0.5%, while one grain of the other transformed. On six, VASP's r²SCAN was within 3% of our DFT code's in the work of separation, and in the energy within 4%, or 0.003 J/m² for a twin of 0.02.", "geometry": {"relation": "The upper grain is the lower one turned by 180° about the boundary's normal.", "disorientation_deg": 25, "lower_grain's_directions": {"x": "[4-510]", "y": "[2 1 -3 -28]"}, "r²SCAN_lattice_constants_A": [2.704, 2.704, 4.262], "in_series": ["twins by 180° about the boundary's normal"]}, "boundary_energy_J_m2": {"r²SCAN": 2.023, "PBEsol": 2.154, "RPBE": 1.844}, "work_of_separation_J_m2": {"r²SCAN": 5.04, "PBEsol": 5.5, "RPBE": 4.3}, "agreement": "The methods agree on the sign of the boundary's energy, and span 15% of r²SCAN's value. The methods agree on the sign of the work of separation, and span 24% of r²SCAN's value.", "r²SCAN_plain_faces": {"about": "r²SCAN relaxed the perfect crystal's slab, 14 Å thick or more and in its smallest repeat, at the flat cut on this plane that the potential found weakest. Where the grains' planes differ, it's the mean of their two slabs. The work to those faces is the work of that cleaving less the boundary's energy.", "work_of_cleaving_the_perfect_crystal_J_m2": 7.04, "work_of_separation_to_those_faces_J_m2": 5.02}, "r²SCAN_form": {"about": "A bond joins atoms within 3.24 Å. An atom is disturbed if its nearest shells, of twelve or more atoms, lie, as a root mean square, over a tenth of the shortest bond from their places in either grain. A hole's radius is the distance from its middle to the nearest nucleus. Counts are for one boundary.", "excess_volume_A3_per_A2": 0.3, "repeat_in_coincidence_cells": 1, "repeat's_area_A2": 61.3, "the_boundary's_plane_is": "a glide plane", "disturbed_atoms_per_nm2": 32.6, "net_bonds_missing_per_nm2": 14.7, "bonds_cut_in_separation_per_nm2": 45.7, "shortest_distances_A": {"bicrystal": {"Ru–Ru": 2.39}, "bulk": {"Ru–Ru": 2.64}}, "roomiest_hole's_radius_A": {"bicrystal": 2.07, "bulk": 1.89}}, "r²SCAN_sites": {"about": "The 12 most disturbed of the boundary's unlike sites, and then the bulk's.", "columns": ["element", "height_over_the_boundary_A", "in_each_repeat", "bonds", "shortest_bond_A", "mean_bond_A", "voronoi_volume_A3", "bader_charge_e"], "rows": [["Ru", 0.58, 2, 10, 2.39, 2.58, 13.1, -0.03], ["Ru", 0.6, 2, 11, 2.47, 2.66, 13.7, -0.01], ["Ru", 0.67, 2, 12, 2.64, 2.76, 15.2, -0.01], ["Ru", 1.78, 2, 10, 2.39, 2.62, 14.2, 0.03], ["Ru", 1.0, 2, 12, 2.64, 2.82, 16.0, 0.01], ["Ru", 1.21, 2, 11, 2.56, 2.73, 15.3, 0.0], ["Ru", 0.69, 2, 12, 2.62, 2.71, 14.1, -0.04], ["Ru", 1.86, 2, 11, 2.47, 2.65, 13.6, 0.0], ["Ru", 2.6, 2, 11, 2.56, 2.67, 14.2, -0.01], ["Ru", 2.5, 2, 11, 2.61, 2.68, 14.3, 0.0], ["Ru", 2.07, 2, 12, 2.55, 2.68, 13.5, -0.01], ["Ru", 2.1, 2, 12, 2.61, 2.69, 13.8, 0.02], ["Ru", "bulk", null, 12, 2.64, 2.67, 13.5, 0.0]]}, "r²SCAN_other_forms": [{"repeat_in_coincidence_cells": 2, "boundary_energy_J_m2": 2.12, "excess_volume_A3_per_A2": 0.32}, {"repeat_in_coincidence_cells": 2, "boundary_energy_J_m2": 2.178, "excess_volume_A3_per_A2": 0.32}], "r²SCAN_structure": {"about": "The relaxed bicrystal, in Cartesian Å. One boundary lies at z = 12.18, and the other at about 0.", "cell": [[7.154, 0.0, 0.0], [-2.555, 8.57, 0.0], [0.0, 0.0, 24.36]], "atoms": ["Ru 5.02 4.70 0.58", "Ru -0.75 6.94 0.60", "Ru -0.48 2.64 0.67", "Ru 5.04 0.57 0.69", "Ru 2.39 4.84 1.00", "Ru 3.92 6.98 1.21", "Ru 2.40 0.62 1.78", "Ru 3.95 2.76 1.86", "Ru -0.08 4.93 2.07", "Ru 1.40 7.08 2.10", "Ru -0.11 0.72 2.50", "Ru 1.42 2.84 2.60", "Ru 4.44 5.05 3.02", "Ru -1.16 7.19 3.11", "Ru 4.46 0.77 3.41", "Ru 5.99 2.95 3.45", "Ru 1.93 5.13 3.80", "Ru 3.45 7.29 3.88", "Ru 1.91 0.88 4.36", "Ru 3.44 3.04 4.41", "Ru -0.64 5.21 4.73", "Ru 0.89 7.36 4.81", "Ru 6.53 0.98 5.13", "Ru 0.91 3.14 5.22", "Ru 3.95 5.31 5.64", "Ru -1.67 7.45 5.72", "Ru 3.96 1.07 6.06", "Ru 5.49 3.22 6.12", "Ru 1.42 5.40 6.46", "Ru 2.94 7.54 6.54", "Ru 1.39 1.15 6.96", "Ru 2.93 3.31 7.05", "Ru -1.15 5.50 7.37", "Ru 0.39 7.65 7.45", "Ru 6.01 1.24 7.77", "Ru 0.38 3.40 7.82", "Ru 3.45 5.57 8.30", "Ru -2.19 7.72 8.38", "Ru 3.47 1.34 8.73", "Ru 5.00 3.51 8.77", "Ru 0.91 5.66 9.07", "Ru 2.46 7.80 9.16", "Ru 0.88 1.44 9.58", "Ru 2.41 3.57 9.68", "Ru -1.65 5.77 10.08", "Ru -0.17 7.93 10.11", "Ru 5.50 1.53 10.32", "Ru -0.10 3.66 10.40", "Ru 2.98 5.87 10.97", "Ru 4.51 8.02 11.18", "Ru 4.42 3.72 11.49", "Ru 2.78 1.64 11.51", "Ru 0.50 5.92 11.58", "Ru 1.87 8.16 11.60", "Ru -0.43 3.87 12.76", "Ru 5.35 1.63 12.78", "Ru 5.08 5.93 12.85", "Ru -0.44 8.00 12.87", "Ru 2.21 3.73 13.18", "Ru 0.68 1.59 13.39", "Ru 2.20 7.95 13.96", "Ru 0.65 5.81 14.04", "Ru 4.68 3.64 14.25", "Ru 3.20 1.49 14.28", "Ru 4.71 7.85 14.68", "Ru 3.18 5.73 14.78", "Ru 0.16 3.52 15.20", "Ru 5.76 1.38 15.29", "Ru 0.14 7.80 15.59", "Ru -1.39 5.62 15.63", "Ru 2.66 3.44 15.98", "Ru 1.15 1.28 16.06", "Ru 2.68 7.69 16.54", "Ru 1.16 5.53 16.59", "Ru 5.24 3.36 16.91", "Ru 3.71 1.21 16.99", "Ru -1.93 7.59 17.31", "Ru 3.69 5.44 17.40", "Ru 0.65 3.26 17.82", "Ru 6.27 1.12 17.90", "Ru 0.64 7.50 18.24", "Ru -0.89 5.35 18.30", "Ru 3.18 3.17 18.64", "Ru 1.65 1.03 18.72", "Ru 3.21 7.42 19.14", "Ru 1.67 5.26 19.23", "Ru 5.74 3.07 19.55", "Ru 4.21 0.92 19.63", "Ru -1.41 7.33 19.95", "Ru 4.21 5.17 20.00", "Ru 1.15 3.00 20.48", "Ru 6.79 0.85 20.56", "Ru 1.13 7.23 20.91", "Ru -0.40 5.06 20.95", "Ru 3.69 2.91 21.25", "Ru 2.14 0.77 21.34", "Ru 3.72 7.13 21.76", "Ru 2.19 5.01 21.86", "Ru 6.25 2.80 22.26", "Ru 4.77 0.65 22.29", "Ru -0.91 7.04 22.50", "Ru 4.70 4.91 22.58", "Ru 1.62 2.70 23.15", "Ru 0.09 0.55 23.36", "Ru 0.18 4.86 23.67", "Ru 1.82 6.93 23.69", "Ru 4.10 2.65 23.76", "Ru 2.72 0.41 23.78"]}, "notes_on_the_results": {"doubts": ["In r²SCAN and RPBE the cleaved cell is spin-polarised."]}, "run_times": ["search for the boundary's low forms, on the learned potential NEP89 (in LAMMPS) and the learned potential PET-MAD, 2 runs: 520 to 822 s each on 16 vCPUs (AMD EPYC).", "r²SCAN relaxation of the bulk, in our DFT code (2 atoms): 21 s on 16 vCPUs (AMD EPYC).", "r²SCAN relaxation of one form of the boundary, with single points of it and of the perfect crystal, in our DFT code, 3 runs (106 to 108 atoms): 597 to 871 s each on 16 vCPUs (AMD EPYC).", "r²SCAN relaxation of one form of the boundary, with single points of it and of the perfect crystal, in our DFT code, 2 runs (214 to 218 atoms): 900 to 957 s each on 32 vCPUs (AMD EPYC, Intel Xeon).", "r²SCAN single points of the bicrystal and the perfect crystal, in our DFT code, 2 runs (108 to 214 atoms): 1,502 to 2,369 s each on 32 vCPUs (AMD EPYC).", "search for the weakest cut, on the learned potential PET-MAD (108 atoms): 120 s on 16 vCPUs (AMD EPYC).", "r²SCAN relaxation and single point of the cleaved cell, in our DFT code, 2 runs (108 atoms): 6,724 to 8,385 s each on 32 vCPUs (AMD EPYC, Intel Xeon).", "PBEsol relaxation of the bulk, in our DFT code (2 atoms): 17 s on 16 vCPUs (AMD EPYC).", "PBEsol single points of the bicrystal and the perfect crystal, in our DFT code (108 atoms): 1,116 s on 16 vCPUs (AMD EPYC).", "PBEsol single point of the cleaved cell, in our DFT code (108 atoms): 761 s on 32 vCPUs (AMD EPYC).", "RPBE relaxation of the bulk, in our DFT code (2 atoms): 17 s on 16 vCPUs (AMD EPYC).", "RPBE single points of the bicrystal and the perfect crystal, in our DFT code (108 atoms): 1,010 s on 16 vCPUs (AMD EPYC).", "RPBE single point of the cleaved cell, in our DFT code (108 atoms): 1,717 s on 32 vCPUs (Intel Xeon).", "r²SCAN single points of the bicrystal and the perfect crystal, in our DFT code, in which at least one calculation stopped for want of memory, 2 runs: 1,656 to 2,654 s each on 32 vCPUs (AMD EPYC, Intel Xeon).", "r²SCAN single points of the bicrystal and the perfect crystal, in our DFT code (218 atoms): 169 s on one H100.", "search for the perfect crystal's weakest flat cut, on the learned potential PET-MAD (64 atoms): 32 s on 8 vCPUs (AMD EPYC).", "r²SCAN relaxation and single point of the cleaved cell, in our DFT code (64 atoms): 6,175 s on 16 vCPUs (Intel Xeon)."]}